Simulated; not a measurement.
{"formula": "CaPdPtGa2", "space_group": "P4/nmm", "property": "Bader charges", "method": {"name": "r²SCAN, with Bader's analysis of the density", "program": "our DFT code", "known_error": "In our tests on over 100 crystals, our DFT code's and VASP's mean charges of an element differed by 0.01 e in the median, and by about 0.3 e at most, in perchlorates, where our DFT code's match a calculation with all the electrons."}, "notes": ["Sites are numbered by element in the order of the structure's list, and are given only where an element's atoms differ by 0.05 e or more.", "A Bader charge is not an oxidation state: in a salt it's usually smaller, and in an alloy it also counts how the atoms share the space.", "Our own script averages the atoms' charges, and gives any maximum of the density on a bond between two like atoms of a non-metal or metalloid to those atoms.", "Electrons between the atoms, as in an electride, count as an atom's unless the density has a maximum there.", "The values leave out spin–orbit coupling."], "values": {"mean_charges_e": {"Ca": 1.46, "Pd": -0.7, "Pt": -1.55, "Ga": 0.39}, "charges_of_unlike_sites_e": {"Ga1": 0.51, "Ga2": 0.28}, "mean_basin_volumes_Å3": {"Ca": 13.7, "Pd": 21.6, "Pt": 27.5, "Ga": 15.4}}, "structure": {"origin_choice": 2, "cell": {"a": 4.209, "c": 10.561}, "sites": [["Ca", "2c", 0.25, 0.25, 0.2539], ["Pd", "2a", 0.75, 0.25, 0], ["Pt", "2c", 0.25, 0.25, 0.6358], ["Ga", "2b", 0.75, 0.25, 0.5], ["Ga", "2c", 0.25, 0.25, 0.8699]], "relaxed_in": "r²SCAN", "starting_structure": "a calculated one from the Open Quantum Materials Database"}, "ground_state": {"method": "r²SCAN", "program": "our DFT code", "energy_above_hull_meV_per_atom": 0, "magnetic_order": "none"}, "run_times": {"this_property": ["Our DFT code, r²SCAN single point with Bader charges (10 atoms, 486 k-points): 29 s on 4 vCPUs (AMD EPYC)."]}}